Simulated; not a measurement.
{"formula": "ZrRh", "space_group": "Pnma", "property": "dilute substitutional solute", "of": {"solute": "Fe"}, "method": {"name": "r²SCAN supercell, relaxed in a fixed cell and corrected for its strain", "program": "dft", "known_error": "In pure non-magnetic metals, plain r²SCAN missed 22 measured heats of solution by 0.13 eV on average and up to 0.5, 32 changes of volume by 0.6 Å³ and up to 3.8, with transition metals' the worst, and 18 bindings with a vacancy by 0.07 eV and up to 0.2, and all three heats at saturation were 0.3 to 0.7 eV too high; no compound was checked."}, "notes": ["One atom of Fe took the place of one of Rh or Zr in a supercell of 64 atoms that repeats every 10.9 Å, and the atoms were relaxed in the fixed cell. Each of two unlike sites was calculated."], "values": {"replaces": "Rh", "heat_of_solution_from_its_element_eV": 0.42, "chemical_potential_of_the_replaced_atom_for_that_heat_from_its_element_eV": -1.72, "heat_of_solution_at_saturation_eV": 0.71, "change_of_volume_Å3_per_solute_atom": -2.1, "solute_moment_μB": 2.0}, "structure": {"cell": {"a": 6.147, "b": 4.475, "c": 5.261}, "sites": [["Zr", "4c", 0.1764, 0.25, 0.1409], ["Rh", "4c", 0.0467, 0.25, 0.67]], "relaxed_in": "r²SCAN", "starting_structure": "a calculated one from the Materials Project"}, "ground_state": {"method": "r²SCAN", "program": "dft", "energy_above_hull_meV_per_atom": 0, "magnetic_order": "none"}, "notes_on_the_results": {"notes": ["Its heat of solution on Rh is 0.42 eV, counted from ferromagnetic bcc Fe (space group Im-3m). That is for the growth of the host that favours the solute most, with a chemical potential, counted from the element at 0 K, of −1.72 eV for Rh, in equilibrium with solid Zr₇Rh₃ from Alexandria. The heat would be 1.28 eV on Zr, in the growth that favours each. So those differences needn't be site preferences. The Fe prefers the site of Rh to that of Zr by 1.68 eV where the host is grown poorest in Rh, and the site of Rh to that of Zr by 0.04 eV where it is poorest in Zr. At saturation the heat on Rh is 0.71 eV, with chemical potentials, counted from the elements at 0 K, of −0.29 eV for Fe and −1.72 eV for Rh, in equilibrium with solid ZrFe₂ from the Materials Project and solid Zr₇Rh₃ from Alexandria. That heat depends on how stable solid Zr₇Rh₃ really is, for which only a predicted structure was used. The higher the heat at saturation, the less dissolves. r²SCAN puts the magnetic metal Fe too low in energy beside many of its compounds, so a heat that is counted from it may be some tenths of an eV too high, above all where the solute loses its moment.", "With the Fe on Rh, relaxing moves the nearest atoms: 7 Zr by 0.03 Å inwards on average; 2 Rh by 0.03 Å inwards. The Fe ends 0.08 Å off the site, and as nearest neighbours has 7 Zr at 2.59 to 2.83 Å and 2 Rh at 2.88 Å. By the cell's stress and the host's bulk modulus, each atom of Fe would shrink the crystal by 2.1 Å³, or 12% of a mean atom's volume. The Fe has a moment of 1.98 μB. A real solute's may fluctuate or be screened, which this calculation can't show, and its size and heat depend on it. The cell has a net moment of 0.82 μB, along the solute's. The host's largest moments, up to 0.14 μB, are on 1 Zr at 2.6 Å from the solute's site.", "On Zr the Fe would change the volume by −8.0 Å³, has a moment of 3.38 μB, and has 7 Rh at 2.60 to 2.81 Å.", "No site between the atoms was calculated. Each cell was relaxed again after the Fe had been pushed 0.3 Å off its place, so that no symmetry could hold it. That gained no more than 0.02 eV. A lower form may still have been missed. Zero-point motion and the entropy of vibrations are left out."]}, "run_times": {"this_property": ["Choice of a supercell: 2 s on 16 vCPUs (AMD EPYC).", "r²SCAN single point, 7 runs: from 13 s (8 atoms, 1,512 k-points) to 14 min (64 atoms, 189 k-points, spin-polarised) on 16 vCPUs (AMD EPYC), summing to 27 min.", "r²SCAN relaxation in a fixed cell, 8 runs (64 atoms, 16 k-points): from 49 s (4 steps) to 4.0 min (spin-polarised, 7 steps) on 16 vCPUs (AMD EPYC), summing to 18 min.", "Together these used 12 vCPU-hours.", "Its runs, timed or not, include those on the perfect crystal, but not any shared ones behind its elements' energies and its competing phases."]}}